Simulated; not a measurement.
{"formula": "RbSmP4O12", "space_group": "C2/c", "property": "band gap", "method": {"name": "HSE06, without phonons or spin–orbit coupling", "program": "our DFT code"}, "notes": ["Real 4f levels can lie within the gap, and absorb light below it.", "The remaining notes are on the crystal's structure and ground state.", "Sm is calculated as trivalent, with its 4f electrons held in the core, so their moment and levels are left out. Its PAW file is pslibrary's, regenerated with an added f projector that was set by agreement with VASP.", "Sm's empty 4f level may really lie below the conduction band, and narrow the gap."], "values": {"band_gap_eV": 7.43, "gap_type": "direct", "valence_top_at": "Γ", "conduction_bottom_at": "Γ", "least_direct_gap_eV": 7.43}, "structure": {"cell": {"a": 7.867, "b": 12.746, "c": 10.599, "beta": 111.23}, "sites": [["Rb", "4e", 0, 0.1869, 0.25], ["Sm", "4e", 0, 0.8784, 0.25], ["P", "8f", 0.0391, 0.3337, 0.9909], ["P", "8f", 0.2181, 0.4766, 0.4407], ["O", "8f", 0.0608, 0.2517, 0.6087], ["O", "8f", 0.0668, 0.4322, 0.908], ["O", "8f", 0.1009, 0.3741, 0.4405], ["O", "8f", 0.1454, 0.0072, 0.4203], ["O", "8f", 0.2081, 0.3045, 0.1057], ["O", "8f", 0.2236, 0.0337, 0.6767]], "relaxed_in": "r²SCAN", "starting_structure": "a measured one from the Crystallography Open Database"}, "ground_state": {"method": "r²SCAN", "program": "our DFT code", "energy_above_hull_meV_per_atom": 0, "band_gap_eV": 6.26, "magnetic_order_without_4f_moments": "none"}, "notes_on_the_results": {"on_the_method": {"known_error": "In our tests on 19 crystals other than halides to which it gave over 6 eV, HSE06 missed the measured gap, mostly an edge of absorption, by 0.65 eV on average, and was usually too narrow."}}, "run_times": {"this_property": ["Our DFT code, HSE06 single point with band energies (36 atoms, 12 k-points, bands at 5 k-points): 4.3 min on 16 vCPUs (AMD EPYC)."]}}